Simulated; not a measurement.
{"formula": "Mg4Ta2O9", "space_group": "P-3c1", "property": "point defect", "of": {"defect": "Mg on Ta's site"}, "method": {"name": "HSE06 supercell at one k-point, with the atoms relaxed from where r²SCAN left them after a search in PBEsol, and corrected for its size, with r²SCAN's changes of energy in a larger supercell of 270 atoms", "program": "VASP 6.6.1, with our DFT code for the band gap and the permittivities, and pydefect 0.10.1 for the correction", "known_error": "This sort of defect wasn't checked systematically, but donors' levels deeper than 0.1 eV were 0.3 eV from measured ones on average, and anion vacancies' 0.5 eV; it binds localised holes less deeply than our study in r²SCAN, by up to 2 eV in the widest gaps; those tests had no larger supercell and no relaxation in the hybrid."}, "notes": ["Charges from +3 to −3 were calculated, in a supercell of 120 atoms whose images lie 10.3 Å apart. There, at one mean-value k-point, away from Γ, VASP relaxed 53 defect structures with PBEsol, and then, with r²SCAN, the best at each charge that the defect held. A relaxation stops, often at its first step in the second functional, once it is predicted to gain under 4 meV more in the first or 8 meV in the second, and that gain is counted. One that runs out of steps may have up to 50 meV left. The size correction (after Kumagai and Oba) uses a static permittivity of 11.4 to 12.9 by axis.", "Each charge's spin was chosen at a k-point that splits degenerate levels, and in PBEsol unless another came close there, so a higher one may be the true one. This Mg has no valence electron left to give once the defect's charge is −3, so at +1 the further holes are on the host's atoms. Only the nearest neighbours are listed, so longer bonds may be left out.", "The remaining notes are on the crystal's structure and ground state.", "In a wide-gap oxide of Ti, V, Nb, Ta, Mo or W, the gap in r²SCAN is typically 0 to 15% below the measured edge of absorption, by our tests."], "caution": "Some of these results are doubtful; see the notes after them.", "structure": {"cell": {"a": 5.156, "c": 14.03}, "sites": [["Mg", "4d", "1/3", "2/3", 0.0162], ["Mg", "4d", "1/3", "2/3", 0.3094], ["Ta", "4c", 0, 0, 0.1426], ["O", "6f", 0.2885, 0, 0.25], ["O", "12g", 0.0287, 0.3467, 0.9153]], "relaxed_in": "r²SCAN", "starting_structure": "a measured one from the Crystallography Open Database"}, "values": {"host_band_gap_eV": 6.04, "stable_charges": [2, 1, 0, -1, -2, -3], "further_charges_may_be_stable": true, "transition_levels": [{"charges": "+2/+1", "above_valence_band_eV": 0.57, "below_conduction_band_eV": 5.47}, {"charges": "+1/0", "above_valence_band_eV": 1.28, "below_conduction_band_eV": 4.76}, {"charges": "0/-1", "above_valence_band_eV": 2.03, "below_conduction_band_eV": 4.02}, {"charges": "-1/-2", "above_valence_band_eV": 2.08, "below_conduction_band_eV": 3.97}, {"charges": "-2/-3", "above_valence_band_eV": 2.4, "below_conduction_band_eV": 3.64}], "capture_of_a_carrier": {"charge_before": -2, "captures": "electron", "zero_phonon_line_eV": 3.64, "relaxation_energy_eV": 1.26, "mean_phonon_energy_meV": 61, "huang_rhys_factor": 20.7, "classical_barrier_to_nonradiative_capture_eV": 1.12, "emission_peak_if_radiative_eV": 2.38, "emission_width_at_300_K_eV": 0.72}}, "ground_state": {"method": "r²SCAN", "program": "our DFT code", "energy_above_hull_meV_per_atom": 0, "magnetic_order": "none"}, "notes_on_the_results": {"notes": ["VASP then relaxed the perfect cell and eight of the defect's structures in HSE06, on the same lattice. The perfect cell's atoms moved by up to 0.01 Å, which gained 0.09 eV, and the defect's structures were given the same moves beforehand. The valence-band top is the perfect cell's highest level, moved by r²SCAN's step from its k-point to the true top. The gap of 6.04 eV is HSE06's by our DFT code on r²SCAN's structure, plus the 0.09 eV by which relaxing widened it at the cell's k-point. These values leave out spin–orbit coupling, which narrows the ground state's gap by 0.06 eV.", "With r²SCAN, VASP also relaxed the states that are stable or nearly so in a larger supercell, of 270 atoms whose images lie 15.5 Å apart, and corrected them likewise. That changed their energies by −0.11 eV at +2, −0.03 eV at +1, −0.01 eV at 0, 0.00 eV at −1, −0.02 eV at −2 and −0.09 eV at −3. HSE06 wasn't run in that cell, and its energies at those charges are given the same changes.", "As the Fermi level rises through the gap, the defect's charge goes from +2 to +1, then 0, then −1, then −2, then −3. (+2/+1) lies 0.57 eV above the valence-band top and 5.47 eV below the conduction-band bottom. (+1/0) lies 1.28 eV above the valence-band top and 4.76 eV below the conduction-band bottom. (0/−1) lies 2.03 eV above the valence-band top and 4.02 eV below the conduction-band bottom. (−1/−2) lies 2.08 eV above the valence-band top and 3.97 eV below the conduction-band bottom. (−2/−3) lies 2.40 eV above the valence-band top and 3.64 eV below the conduction-band bottom.", "Counting from the valence-band top, the study from r²SCAN's energies, in HSE06's gap of 5.95 eV on r²SCAN's structure, has (+2/+1) at 0.69 eV; (+1/0) at 0.99 eV; (0/−2) unsettled at 1.65 eV; (−2/−3) at 3.08 eV. That study's energy at a charge of −2 isn't plain r²SCAN's, whose self-interaction tends to spread a carrier. The trapped hole's energy is taken from its orbital, as calculated in the same structure without that carrier.", "At a charge of −3, it has 6 O at 1.99 to 2.31 Å, where Ta had 6 O at 1.89 to 2.11 Å. At a charge of −2, with one unpaired electron and 83% of the atoms' spin on one O, it has 6 O at 1.97 to 2.27 Å, where Ta had 6 O at 1.89 to 2.11 Å. At a charge of −1, with two unpaired electrons and 84% of the atoms' spin on two O, it has 6 O at 1.96 to 2.13 Å, where Ta had 6 O at 1.89 to 2.11 Å. At a charge of 0, with one unpaired electron and 85% of the atoms' spin on one O, it has 6 O at 1.88 to 2.21 Å, where Ta had 6 O at 1.89 to 2.11 Å, and lies 0.3 Å off the site, and one O atom has moved 0.9 Å off its site, and two O have formed a bond of 1.50 Å. At a charge of +1, it has 5 O at 1.81 to 2.17 Å, where Ta had 6 O at 1.89 to 2.11 Å (of which 1 O is now 2.72 Å away), and lies 0.8 Å off the site, and one O atom has moved 1.7 Å off its site, and two O have formed a bond of 1.44 Å.", "At a charge of +3 the run of a structure that isn't among the stable ones in r²SCAN didn't finish soundly, and is left out.", "The defect's own relaxation in HSE06 gained 0.14 eV at +2, 0.05 eV at +1, 0.16 eV at 0, 0.12 eV at −1, 0.24 eV at −2 and 0.01 eV at −3. With self-interaction taken out, the study in r²SCAN traps a hole 3.08 eV from the valence-band top, at a charge of −2. Methods can differ by half an eV or more on such a carrier, even on one structure.", "At a charge of −2 the defect can capture an electron from the conduction-band bottom, which frees 3.64 eV. The atoms then move, by 2.1 amu^½ Å in mass-weighted distance, and give 1.26 eV to phonons, so the emission peaks at 2.38 eV. Of that relaxation, 0.27 eV is the correction for the cell's size, mostly for the ions' polarisation beyond it. The motion and its forces are only those within the cell. By the forces that set off that motion, the phonons' mean energy is 61 meV, and so the Huang–Rhys factor is 21. That makes the band 0.65 eV wide at half its height in the cold, and 0.72 eV at 300 K. The two states' parabolas cross 1.1 eV up, which is the classical barrier to capture without light. Any error in HSE06's gap passes into these energies. Stiff modes rule the phonons' mean energy, so the Huang–Rhys factor is a lower bound. In our one test, HSE06 put the emission of C in GaN 0.6 eV too low.", "In r²SCAN another spin lay about as low at a charge of 0. The hybrid wasn't run with that spin, so such a charge may be more stable than it seems here.", "The charge −1 is stable by only 0.03 eV, which is within this method's error, so it may not be stable at all. In the study in r²SCAN, the last hole at a charge of +2 and +1 is bound hardly more deeply, if at all, than one that traps itself in the perfect crystal, which gains 0.86 eV with its self-interaction avoided. So it may belong or pass to the host, and those charges may not be stable. In such a compound of Ta, HSE06's gap may be too wide as well as too narrow, and the levels' depths err with it."]}, "run_times": {"this_property": ["Our DFT code, HSE06 single point with band energies (30 atoms, 36 k-points, bands at 3 k-points): 1.7 min on 16 vCPUs (AMD EPYC).", "Our DFT code, r²SCAN single point with band energies (30 atoms, 72 k-points, bands at 4 k-points): 19 s on 4 vCPUs (Intel Xeon 6975P-C).", "Our DFT code, r²SCAN DFPT Γ-point phonons, permittivity and Born charges with their ground state (30 atoms, 36 k-points, further k-points of its own for the field's response): 61 s on 16 vCPUs (AMD EPYC).", "pydefect, finite-size charge corrections, 72 runs: 2 to 6 s each on 4 vCPUs, summing to 3.3 min.", "Its runs, timed or not, include those on the perfect crystal, and the semilocal search for the defect's structures."]}}